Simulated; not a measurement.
{"formula": "Cu3(PO4)2", "space_group": "P2_1/c", "property": "magnetic ordering temperature, exchange couplings and magnons", "method": {"name": "r²SCAN+U (U = 3 eV on Cu) fit to collinear orders' energies, with a classical Monte Carlo", "program": "The DFT code and UppASD 6.0.2", "known_error": "Our tests had too few crystals with such spins to give its error."}, "notes": ["These values belong to the calculated collinear order, which may well not be the real one, and another order would have others.", "The couplings are from the energies of collinear orders, with the relaxed crystal held. 42 runs were made, in cells of up to 52 atoms. The k-meshes have 16 to 40 points.", "Without a U, this fit gave KCuF₃ five times its measured temperature, so with spins on Cu its temperatures may be far too high.", "The Curie–Weiss temperature is much rougher than an ordering temperature, and can have the wrong sign where couplings compete.", "A coupling's neighbours are the number of such pairs that an atom of its first site has, on average.", "With the same couplings, quantum spins S would have mean-field and Curie–Weiss temperatures (S + 1)/S times as large as these classical ones.", "With a U the couplings and magnons may still be too strong. Classical spins order too low, which can hide that in the temperature.", "An element's sites are numbered as they come in the structure.", "The remaining notes are on the crystal's structure and ground state.", "In our tests on ten oxides and oxychlorides of divalent Cu, the gap in r²SCAN with a U missed measured ones by 0.4 eV on average, and was from 1.0 too narrow to 0.4 too wide.", "r²SCAN+U can choose the wrong magnetic order, or give one to a crystal that really has none."], "caution": "The crystal's structure or ground state is in some doubt; see the notes after the results.", "values": {"neel_temperature_K": 9.8, "mean_field_temperature_K": 25, "curie_weiss_temperature_K": -21, "model_keeps_the_order": null, "magnon_bandwidth_meV": null, "mean_spins_with_what_they_induce_μB": {"Cu1": 1.0, "Cu2": 1.0}, "chief_couplings": [{"pair": "Cu1–Cu2", "distance_Å": 3.23, "neighbours": 2, "spins": "opposed", "J_meV": -3.03}, {"pair": "Cu1–Cu2", "distance_Å": 3.56, "neighbours": 2, "spins": "opposed", "J_meV": -0.2}, {"pair": "Cu1–Cu2", "distance_Å": 3.89, "neighbours": 2, "spins": "opposed", "J_meV": 0.05}, {"pair": "Cu1–Cu2", "distance_Å": 5.51, "neighbours": 2, "spins": "parallel", "J_meV": -0.14}, {"pair": "Cu1–Cu2", "distance_Å": 5.57, "neighbours": 2, "spins": "parallel", "J_meV": 0.25}, {"pair": "Cu1–Cu2", "distance_Å": 6.04, "neighbours": 2, "spins": "opposed", "J_meV": -0.95}, {"pair": "Cu1–Cu2", "distance_Å": 6.2, "neighbours": 2, "spins": "parallel", "J_meV": 0.02}, {"pair": "Cu2–Cu2", "distance_Å": 3.24, "neighbours": 2, "spins": "opposed", "J_meV": 0.19}, {"pair": "Cu2–Cu2", "distance_Å": 4.32, "neighbours": 1, "spins": "parallel", "J_meV": 0.09}, {"pair": "Cu2–Cu2", "distance_Å": 4.77, "neighbours": 1, "spins": "parallel", "J_meV": 0.06}, {"pair": "Cu2–Cu2", "distance_Å": 4.95, "neighbours": 2, "spins": "parallel", "J_meV": 0.08}, {"pair": "Cu2–Cu2", "distance_Å": 5.16, "neighbours": 1, "spins": "parallel", "J_meV": -0.72}, {"pair": "Cu2–Cu2", "distance_Å": 5.33, "neighbours": 2, "spins": "opposed", "J_meV": 0.26}, {"pair": "Cu2–Cu2", "distance_Å": 5.73, "neighbours": 2, "spins": "parallel", "J_meV": 0.16}, {"pair": "Cu2–Cu2", "distance_Å": 5.83, "neighbours": 2, "spins": "opposed", "J_meV": -0.51}, {"pair": "Cu2–Cu2", "distance_Å": 6.47, "neighbours": 1, "spins": "parallel", "J_meV": -0.04}, {"pair": "Cu2–Cu2", "distance_Å": 6.89, "neighbours": 2, "spins": "opposed", "J_meV": -0.01}, {"pair": "Cu1–Cu1", "distance_Å": 4.95, "neighbours": 2, "spins": "parallel", "J_meV": 0.33}, {"pair": "Cu1–Cu1", "distance_Å": 7.5, "neighbours": 4, "spins": "opposed", "J_meV": -0.01}]}, "structure": {"cell": {"a": 5.244, "b": 11.342, "c": 4.952, "beta": 111.72}, "sites": [["Cu", "2a", 0, 0, 0], ["Cu", "4e", 0.3691, 0.1577, 0.7397], ["P", "4e", 0.2439, 0.6166, 0.1123], ["O", "4e", 0.0142, 0.1847, 0.4228], ["O", "4e", 0.2394, -0.0001, 0.7816], ["O", "4e", 0.2792, 0.5841, 0.8245], ["O", "4e", 0.5052, 0.6836, 0.3093]], "relaxed_in": "r²SCAN+U (U = 3 eV on Cu)", "starting_structure": "a guess, made by putting other elements into another crystal's structure, and relaxing or resizing it with learned potentials"}, "ground_state": {"method": "r²SCAN+U", "program": "dft", "energy_above_hull_meV_per_atom": 6, "magnetic_order": "antiferromagnetic", "kind_of_order_is_decided_in_this_method": false}, "notes_on_the_results": {"notes": ["They are fitted to E = −Σ J e·e over pairs of unit vectors, so a positive J favours parallel spins. There are 25 couplings, out to 7.5 Å, which take in those of longer bonds. Of the couplings, 6 are too small to tell from none, and taken as none. The fit has no separate term for 6 bonds within that reach, the shortest at 6.15 Å, so their couplings are either missing or taken in by others. The fit misses the energies by 0.02 meV per spin, where those energies span 5.7 meV per spin.", "All of one atom's couplings add up to: Cu1 +9.22, Cu2 +4.27 meV. In such a sum each counts as positive where it favours this order. In the model, parallel spins lie 5.6 meV per spin above this order, with the structure held.", "Cooled in UppASD, the model ends in a spiral or canted state, 0.01 meV per spin below this order. That gain is 0.4% of the cooled state's energy. In that state the Cu2–Cu2 pairs at 5.33 Å that are opposed in this order have a mean cosine of −0.26, and the Cu2–Cu2 pairs at 5.83 Å that are opposed in this order have a mean cosine of −0.71. The gain is under twice what the fit misses its own energies by, so it doesn't show which state is really lower.", "In a classical Monte Carlo (UppASD) the cooled state orders at 9.8 K, against 25 K in mean field. That state isn't the collinear order that was calculated, but is nearly level with it and has no net moment either, so its temperatures are taken for the crystal's.", "The remaining notes are on the crystal's structure and ground state.", "The crystal lies 6 meV per atom above another structure of this formula, one from the Materials Project in space group P-1.", "The magnetic order is undecided, since the lowest states are too close to rank with confidence.", "The gap depends on the order: in r²SCAN+U and on the same k-points, another state, with a net moment of 1.0 μB per formula unit, has a gap that is 0.16 eV narrower."]}, "run_times": {"this_property": ["r²SCAN+U single point, 42 runs (spin-polarised): from 11 s (26 atoms, 40 k-points) to 40 s (52 atoms, 20 k-points) on 16 vCPUs, summing to 16 min.", "UppASD, classical Heisenberg Monte Carlo temperature scan with the model's ground state (6 spins and 66 couplings per cell, supercells of some thousands of spins): 29 s on 16 vCPUs (AMD EPYC).", "Together these used 4.4 vCPU-hours."]}}